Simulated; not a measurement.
{"formula": "CsB3O3F2(OH)2", "space_group": "P2_1/c", "property": "orbital make-up of the electronic states", "method": {"name": "r²SCAN, with Löwdin's projections of the states", "program": "our DFT code", "known_error": "In our tests on 61 crystals, our DFT code and VASP agreed within 0.05 eV on a centre and 1 point on a share nine times in ten, but another choice of orbitals often changes a share by 10 to 60% of itself, and typically moves a centre by 0.1 eV, or by 0.3 for an early metal's d and 0.7 for a metal's p."}, "notes": ["Our DFT code projects the states on free atoms' orbitals, made orthogonal by Löwdin's method, and our own script averages over energy, so counts and shares are approximate.", "A shell's centre is the mean energy of the middle 80% of its filled states, over all its element's atoms, and its marks are the means around their 10% and 90% points. Its count includes its share of the bonds, so a formally empty shell has one too.", "What a shell has below the lowest energy that is counted, as in the 2s bands of N, O and F, is left out, so its count can be short.", "Energies are from the valence-band top, and states are counted down to −12 eV, or −17 for Cs 5p. A shell may have gaps between its marks, so its centre is a mean and needn't be a level. Weight in a distant band can pull a mark far out, and the centre too.", "The shares of the highest filled and the lowest empty state are means over any states that are degenerate with them. Those within 0.3 eV can differ, since a flatter band nearby can outweigh that state.", "The empty d shell of Cs isn't projected on, so the other atoms' shares take in part of that weight.", "These states are calculated without spin–orbit coupling, which would split Cs 5p.", "The remaining notes are on the crystal's structure and ground state.", "The gap in r²SCAN is typically 20 to 30% too narrow, by our tests."], "caution": "Some of these results are doubtful; see the notes after them.", "structure": {"cell": {"a": 7.523, "b": 5.866, "c": 15.532, "beta": 99.46}, "sites": [["Cs", "4e", 0.0872, 0.2129, 0.1157], ["H", "4e", 0.3394, 0.5449, 0.4846], ["H", "4e", 0.3606, 0.616, 0.2903], ["B", "4e", 0.2269, 0.222, 0.3686], ["B", "4e", 0.4295, 0.5846, 0.8411], ["B", "4e", 0.4504, 0.723, 0.0666], ["O", "4e", 0.261, 0.005, 0.331], ["O", "4e", 0.3054, 0.6795, 0.5163], ["O", "4e", 0.3795, 0.1922, 0.9301], ["O", "4e", 0.423, 0.5296, 0.1131], ["O", "4e", 0.4669, 0.7072, 0.3092], ["F", "4e", 0.0755, 0.2077, 0.4114], ["F", "4e", 0.1822, 0.1104, 0.8008]], "relaxed_in": "r²SCAN", "starting_structure": "a measured one from the Crystallography Open Database"}, "values": {"filled_shells": {"Cs 5p": {"electrons_per_atom": 6.0, "centre_eV": -4.88, "lower_mark_eV": -5.3, "upper_mark_eV": -3.8}, "H 1s": {"electrons_per_atom": 0.4, "centre_eV": -6.01, "lower_mark_eV": -7.9, "upper_mark_eV": -3.5}, "B 2p": {"electrons_per_atom": 1.0, "centre_eV": -4.49, "lower_mark_eV": -6.8, "upper_mark_eV": -1.9}, "O 2p": {"electrons_per_atom": 4.9, "centre_eV": -2.62, "lower_mark_eV": -6.9, "upper_mark_eV": -0.3}, "F 2p": {"electrons_per_atom": 5.6, "centre_eV": -3.02, "lower_mark_eV": -5.8, "upper_mark_eV": -1.5}}, "shares_within_0.3_eV_of_the_valence_band_top_percent": {"O 2p": 93, "F 2p": 5, "the rest": 1}, "shares_within_0.3_eV_of_the_conduction_band_bottom_percent": {"H 1s": 8, "O 2p": 1, "B 2p": 1, "the rest": 88}, "shares_of_the_highest_filled_state_percent": {"O 2p": 96, "F 2p": 2, "the rest": 1}, "shares_of_the_lowest_empty_state_percent": {"H 1s": 8, "B 2p": 1, "O 2p": 1, "the rest": 91}}, "ground_state": {"method": "r²SCAN", "program": "our DFT code", "energy_above_hull_meV_per_atom": 0, "magnetic_order": "none"}, "notes_on_the_results": {"notes": ["The highest energy at which Cs 5p holds most of the states is −4.76 eV, with no empty range between that and the next filled states.", "The rest of the states lies in shells that aren't named, such as most elements' outer s, or in no orbital, as between the atoms. At the conduction-band bottom it is so large that the named shells are a poor description. Most metals' empty p shells aren't projected on, so their neighbours' counts and shares take in part of that weight."]}, "run_times": {"this_property": ["Our DFT code, r²SCAN single point with density of states (52 atoms, 60 k-points, 320-point k-mesh for the density of states): 2.6 min on 16 vCPUs (AMD EPYC)."]}}